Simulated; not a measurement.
{"formula": "CsAlF4", "space_group": "P-62m", "property": "refractive index and optical absorption", "method": {"name": "r²SCAN by independent particles, moved to HSE06's gap, without excitons, local fields, phonons or spin–orbit coupling", "program": "dft", "known_error": "In our tests on 54 crystals with direct gaps over 1.2 eV, it missed the refractive index measured below the gap by 3% on average, while Abbe numbers were about a quarter too high, and absorption near the edge was often only half the measured."}, "notes": ["The onsets rest on HSE06's gap, which is too narrow in such halides, and leave out excitons, which lower a real edge and so take back part of that error. In our tests on five, that gap lay from 1.5 eV under the measured edge of absorption to 0.3 above it.", "The remaining notes are on the crystal's structure and ground state.", "The gap of a halide in r²SCAN is typically 25 to 35% too narrow, by our tests."], "structure": {"cell": {"a": 9.467, "c": 3.717}, "sites": [["Cs", "3f", 0.4305, 0, 0], ["Al", "3g", 0.7828, 0, 0.5], ["F", "3f", 0.7908, 0, 0], ["F", "3g", 0.1546, 0, 0.5], ["F", "6k", 0.1572, 0.7357, 0.5]], "relaxed_in": "r²SCAN", "starting_structure": "a measured one from the Crystallography Open Database"}, "values": {"refractive_index_at_long_wavelengths": 1.44, "electronic_permittivity": 2.08, "refractive_index_at_589_nm": 1.45, "refractive_index_at_589_nm_by_polarisation": {"across c": 1.45, "along c": 1.46}, "birefringence_at_long_wavelengths": 0.011, "birefringence_at_589_nm": 0.012, "abbe_number": 110, "onset_of_direct_absorption_at_1_per_μm_eV": 9.56, "onset_above_band_gap_eV": 0.23, "onset_of_direct_absorption_at_10_per_μm_eV": 10.92, "direct_absorption_at_589_nm_per_μm": 0, "efficiency_of_an_ideal_solar_cell_0.5_μm_thick_by_direct_absorption_percent": 0.0}, "ground_state": {"method": "r²SCAN", "program": "dft", "energy_above_hull_meV_per_atom": 0, "magnetic_order": "none"}, "notes_on_the_results": {"notes": ["Every transition is moved up by 1.27 eV, which makes the least direct gap 9.38 eV, as in HSE06. The band gap in HSE06 is 9.33 eV, and without phonons nothing is absorbed between the two.", "The transition across r²SCAN's least direct gap, at Γ, is allowed: its Kane energy 2|p|²/m is 1.10 eV, as a mean over polarisations (1.6 across c and 0.00 along c). That is summed over the 2 transitions within about 0.03 eV of the lowest.", "Some polarisation reaches 1 per μm at 9.44 eV, and at 9.65 eV all of them do, a spread of 0.20 eV. By axis, it is first reached at 9.44 eV across c and 9.65 eV along c.", "Up to 16 eV, the mean ε₂, smoothed, has peaks of 1.9 at 12.3 eV, 2.4 at 14.0 eV and 2.4 at 15.2 eV."]}, "run_times": {"this_property": ["HSE06 single point with band energies (18 atoms, 20 k-points, bands at 4 k-points): 28 s on 16 vCPUs (AMD EPYC).", "r²SCAN single point with independent-particle optics, 2 runs (18 atoms, 72 k-points): 20 s (1 k-point for the optics, 48 empty bands) and 20 min (73 empty bands) on 4 vCPUs (AMD EPYC).", "Together these used 89 vCPU-minutes."]}}